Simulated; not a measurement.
{"formula": "Bi2SeS2", "space_group": "Immm", "property": "refractive index and optical absorption", "method": {"name": "r²SCAN with spin–orbit coupling, by independent particles, with the shift that would give HSE06's gap without the coupling, and without excitons, local fields or phonons", "program": "dft", "known_error": "In our tests it missed 15 measured gaps of compounds of Tl, Pb or Bi by 0.4 eV on average, mostly too low, and eight refractive indices were 4% too high."}, "notes": ["Each transition is smeared by 0.1 eV, which limits how well an onset is placed.", "The remaining notes are on the crystal's structure and ground state.", "The ground state's two gaps alone don't show whether spin–orbit coupling has inverted the bands.", "Without spin–orbit coupling, the gap in r²SCAN+rVV10 of a compound of Pb, Bi or Po can be far wider than the real one, as it is in PbTe and Bi₂Te₃.", "With spin–orbit coupling a gap in r²SCAN+rVV10 is usually too narrow, unless the bands are inverted, so it needn't be nearer the real one than the gap without."], "structure": {"cell": {"a": 4.083, "b": 5.559, "c": 12.976}, "sites": [["Bi", "4i", 0, 0, 0.1607], ["Se", "2b", 0, 0.5, 0.5], ["S", "4j", 0.5, 0, 0.3082]], "relaxed_in": "r²SCAN+rVV10", "starting_structure": "a calculated one from the Alexandria database"}, "values": {"refractive_index_at_long_wavelengths": 4.43, "electronic_permittivity": 19.6, "refractive_index_at_589_nm": 4.89, "refractive_index_at_589_nm_by_polarisation": {"along a": 5.48, "along b": 4.02, "along c": 5.1}, "birefringence_at_long_wavelengths": 0.531, "birefringence_at_589_nm": 1.461, "abbe_number": null, "onset_of_direct_absorption_at_1_per_μm_eV": 0.59, "onset_above_band_gap_eV": 0.08, "onset_of_direct_absorption_at_10_per_μm_eV": 1.16, "direct_absorption_at_589_nm_per_μm": 46, "efficiency_of_an_ideal_solar_cell_0.5_μm_thick_by_direct_absorption_percent": 14.1}, "ground_state": {"method": "r²SCAN+rVV10", "program": "dft", "energy_above_hull_meV_per_atom": 81, "magnetic_order": "none"}, "notes_on_the_results": {"notes": ["Every transition is moved up by 0.24 eV, which without the coupling would make the least direct gap 1.32 eV, as in HSE06. The coupling narrows r²SCAN's least direct gap by 0.73 eV, to 0.35 eV, which the shift makes 0.59 eV. It narrows r²SCAN's band gap by 0.74 eV, and the same change turns the 1.25 eV in HSE06 into 0.51 eV.", "Some polarisation reaches 1 per μm at 0.59 eV, and at 0.75 eV all of them do, a spread of 0.16 eV. By axis, it is first reached at 0.67 eV along a, 0.59 eV along b and 0.75 eV along c.", "Up to 8 eV, the mean ε₂, smoothed, has a peak of 24 at 2.5 eV.", "Light of 589 nm lies above the direct gap, so the index there is the real part of a complex one, which we haven't tested and which can change fast with the wavelength. The mean index doesn't rise from 656 nm to 486, where it is 4.97 and 4.14, so it has no Abbe number.", "Sunlight (AM1.5G) offers 66.5 mA/cm² above the band gap of 0.51 eV, of which a film 500 nm thick on a mirror, with no reflection at its front, absorbs 62.1 by direct transitions. With only the radiative loss of a perfect absorber with that gap, a film's efficiency would be 14.1%.", "Without the coupling, by the same functional and shift, absorption would reach 1 per μm at 1.37 eV, which is 0.12 eV above its band gap of 1.25 eV; the spread between polarisations would be 0.24 eV; at 589 nm the absorption would be 17 per μm and the index 4.91; a film's efficiency would be 29.8%.", "The remaining notes are on the crystal's structure and ground state.", "Another structure of this formula, one built by analogy with a form of Bi₂Te₂Se, in space group R-3m, lies 39 meV per atom below the crystal."]}, "run_times": {"this_property": ["r²SCAN single point, 2 runs (5 atoms): 6 s (64 k-points) and 9 s (243 k-points) on 4 vCPUs (AMD EPYC).", "r²SCAN single point with band energies, 5 runs (5 atoms, 64 k-points): from 6 s (bands at 17 k-points) to 9 s (bands at 98 k-points) on 4 vCPUs (AMD EPYC), summing to 36 s.", "HSE06 single point with band energies (5 atoms, 135 k-points, bands at 10 k-points): 22 s on 16 vCPUs (AMD EPYC).", "r²SCAN+SOC single point with band energies (5 atoms, 64 k-points, with a search for the band edges over many further k-points): 8 s on 16 vCPUs (AMD EPYC).", "r²SCAN+SOC ground state and band symmetries (5 atoms, 6×6×6 k-mesh): 16 s on 16 vCPUs (AMD EPYC).", "r²SCAN+SOC single point with independent-particle optics (5 atoms, 384 k-points, 10,368-point k-mesh for the optics, 54 empty bands): 9.6 min on 32 vCPUs (AMD EPYC).", "r²SCAN single point with independent-particle optics (5 atoms, 384 k-points, 10,368-point k-mesh for the optics, 27 empty bands): 1.7 min on 16 vCPUs (AMD EPYC).", "r²SCAN single point with independent-particle optics (5 atoms, 135 k-points, 27 empty bands): 76 s on 4 vCPUs (AMD EPYC).", "Together these used 5.9 vCPU-hours."]}}